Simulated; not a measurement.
{"series": "A radical breaks one of a surface atom's bonds (the etchant: Cl; the surface: Si(100)-(2×1), with one Br on each dimer atom; the site: 1; the atom's end groups at first: Br; the atom that the radical attacks: the reacting one; the kind of bond: one to the solid; the earlier steps' gas: Br₂)", "what_changes": "the number of earlier steps on that atom", "about": "These values are gathered from the members' own records, and the series may have further members that aren't given here. A pair of members is compared in the methods that have both. The methods disagree on it if two put it in opposite orders, each by more than any stated margin, and it's otherwise too close to tell if one is within that margin. Signs are counted likewise. A percentage is null where the mean size is within the margin. Agreement between methods doesn't show that they're right.", "quantities": [{"quantity": "the barrier from the lowest earlier minimum on the surface to the saddle, in eV", "methods_and_checks": ["Plane-wave PAW DFT on slabs in the DFT code, with no zero-point terms. A learned potential proposed the structures, r²SCAN+rVV10 converged them, and any other method is a single point on those. For five abstractions of H from silanes and germane by H or Br atoms in the gas, whose measured activation energies are 0.03 to 0.22 eV, r²SCAN+rVV10 and HSE06-D3(BJ) gave no barrier, and CCSD(T) on r²SCAN+rVV10's paths was 67% too low, so all missed our mark. The highest step of one atom's removal didn't predict the measured activation energies of eight whole etches of Si and SiO₂, and missed our mark. Three of those, all by halogens or their atoms, had a stage for which no path to a stable product was found, and the other five were off by 0.8 eV on average (about 80%). RPBE has no dispersion term, so can put a state that dispersion binds, as it does a large adsorbed molecule, far too high. The methods' agreement is therefore also counted without it. A value “on a cluster” is a hybrid's on the slab, corrected to the named method on a cluster that is cut from it, and so isn't independent of that hybrid's."]}, {"quantity": "the largest rise on the whole way from the reactants to the products, any desorption included, in eV", "methods_and_checks": ["Plane-wave PAW DFT on slabs in the DFT code, with no zero-point terms. A learned potential proposed the structures, r²SCAN+rVV10 converged them, and any other method is a single point on those. For five abstractions of H from silanes and germane by H or Br atoms in the gas, whose measured activation energies are 0.03 to 0.22 eV, r²SCAN+rVV10 and HSE06-D3(BJ) gave no barrier, and CCSD(T) on r²SCAN+rVV10's paths was 67% too low, so all missed our mark. The highest step of one atom's removal didn't predict the measured activation energies of eight whole etches of Si and SiO₂, and missed our mark. Three of those, all by halogens or their atoms, had a stage for which no path to a stable product was found, and the other five were off by 0.8 eV on average (about 80%). RPBE has no dispersion term, so can put a state that dispersion binds, as it does a large adsorbed molecule, far too high. The methods' agreement is therefore also counted without it. A value “on a cluster” is a hybrid's on the slab, corrected to the named method on a cluster that is cut from it, and so isn't independent of that hybrid's."]}, {"quantity": "the saddle's energy from the gas, in eV", "methods_and_checks": ["Plane-wave PAW DFT on slabs in the DFT code, with no zero-point terms. A learned potential proposed the structures, r²SCAN+rVV10 converged them, and any other method is a single point on those. For five abstractions of H from silanes and germane by H or Br atoms in the gas, whose measured activation energies are 0.03 to 0.22 eV, r²SCAN+rVV10 and HSE06-D3(BJ) gave no barrier, and CCSD(T) on r²SCAN+rVV10's paths was 67% too low, so all missed our mark. The highest step of one atom's removal didn't predict the measured activation energies of eight whole etches of Si and SiO₂, and missed our mark. Three of those, all by halogens or their atoms, had a stage for which no path to a stable product was found, and the other five were off by 0.8 eV on average (about 80%). RPBE has no dispersion term, so can put a state that dispersion binds, as it does a large adsorbed molecule, far too high. The methods' agreement is therefore also counted without it. A value “on a cluster” is a hybrid's on the slab, corrected to the named method on a cluster that is cut from it, and so isn't independent of that hybrid's."]}, {"quantity": "the adsorption energy, in eV", "methods_and_checks": ["Plane-wave PAW DFT on slabs in the DFT code, with no zero-point terms. A learned potential proposed the structures, r²SCAN+rVV10 converged them, and any other method is a single point on those. For five abstractions of H from silanes and germane by H or Br atoms in the gas, whose measured activation energies are 0.03 to 0.22 eV, r²SCAN+rVV10 and HSE06-D3(BJ) gave no barrier, and CCSD(T) on r²SCAN+rVV10's paths was 67% too low, so all missed our mark. The highest step of one atom's removal didn't predict the measured activation energies of eight whole etches of Si and SiO₂, and missed our mark. Three of those, all by halogens or their atoms, had a stage for which no path to a stable product was found, and the other five were off by 0.8 eV on average (about 80%). RPBE has no dispersion term, so can put a state that dispersion binds, as it does a large adsorbed molecule, far too high. The methods' agreement is therefore also counted without it. A value “on a cluster” is a hybrid's on the slab, corrected to the named method on a cluster that is cut from it, and so isn't independent of that hybrid's."], "members": [{"member": "0, (*Si)₂(*SiBr)SiBr, bond to *SiBr (a dimer bond)", "note": "Its own record lists a doubt.", "r²SCAN+rVV10": -0.47, "HSE06-D3(BJ)": -0.4, "rev-vdW-DF2": -0.6, "RPBE": -0.29, "ωB97M-V on a cluster": -0.25}, {"member": "1, (*Si)₂SiBr₂, bond to *Si (a back bond)", "note": "Its own record lists a doubt. One of its states has partly filled levels, and so no true spin state. One of its site's halogens bridges two atoms. Its layer is crowded, and the value includes that strain or its relief.", "r²SCAN+rVV10": -0.55, "HSE06-D3(BJ)": -0.47, "rev-vdW-DF2": -0.69, "RPBE": -0.34, "ωB97M-V on a cluster": -0.36}], "agreement": {"margin": 0.03, "all methods but RPBE and ωB97M-V on a cluster": {"on_each_member's_sign": {"agree": 2, "disagree": 0}, "on_each_pair's_order": {"agree": 1, "disagree": 0}}, "all methods": {"on_each_member's_sign": {"agree": 2, "disagree": 0}, "on_each_pair's_order": {"agree": 1, "disagree": 0}}, "HSE06-D3(BJ) against r²SCAN+rVV10": {"on_each_member's_sign": {"agree": 2, "disagree": 0}, "on_each_pair's_order": {"agree": 1, "disagree": 0}, "mean_difference": 0.075, "mean_absolute_difference_as_percent_of_the_mean_size": 14.7, "mean_absolute_difference_in_changes_between_members_as_percent_of_their_mean_size": 12.5}, "rev-vdW-DF2 against r²SCAN+rVV10": {"on_each_member's_sign": {"agree": 2, "disagree": 0}, "on_each_pair's_order": {"agree": 1, "disagree": 0}, "mean_difference": -0.135, "mean_absolute_difference_as_percent_of_the_mean_size": 26.5, "mean_absolute_difference_in_changes_between_members_as_percent_of_their_mean_size": 12.5}, "RPBE against r²SCAN+rVV10": {"on_each_member's_sign": {"agree": 2, "disagree": 0}, "on_each_pair's_order": {"agree": 1, "disagree": 0}, "mean_difference": 0.195, "mean_absolute_difference_as_percent_of_the_mean_size": 38.2, "mean_absolute_difference_in_changes_between_members_as_percent_of_their_mean_size": 37.5}, "ωB97M-V on a cluster against r²SCAN+rVV10": {"on_each_member's_sign": {"agree": 2, "disagree": 0}, "on_each_pair's_order": {"agree": 1, "disagree": 0}, "mean_difference": 0.205, "mean_absolute_difference_as_percent_of_the_mean_size": 40.2, "mean_absolute_difference_in_changes_between_members_as_percent_of_their_mean_size": 37.5}}}, {"quantity": "the reaction energy, in eV", "methods_and_checks": ["Plane-wave PAW DFT on slabs in the DFT code, with no zero-point terms. A learned potential proposed the structures, r²SCAN+rVV10 converged them, and any other method is a single point on those. For five abstractions of H from silanes and germane by H or Br atoms in the gas, whose measured activation energies are 0.03 to 0.22 eV, r²SCAN+rVV10 and HSE06-D3(BJ) gave no barrier, and CCSD(T) on r²SCAN+rVV10's paths was 67% too low, so all missed our mark. The highest step of one atom's removal didn't predict the measured activation energies of eight whole etches of Si and SiO₂, and missed our mark. Three of those, all by halogens or their atoms, had a stage for which no path to a stable product was found, and the other five were off by 0.8 eV on average (about 80%). RPBE has no dispersion term, so can put a state that dispersion binds, as it does a large adsorbed molecule, far too high. The methods' agreement is therefore also counted without it. A value “on a cluster” is a hybrid's on the slab, corrected to the named method on a cluster that is cut from it, and so isn't independent of that hybrid's."], "members": [{"member": "0, (*Si)₂(*SiBr)SiBr, bond to *SiBr (a dimer bond)", "note": "Its own record lists a doubt. It's to the lowest product found. The path's own is -1.10 eV in r²SCAN+rVV10.", "r²SCAN+rVV10": -1.26, "HSE06-D3(BJ)": -1.27, "rev-vdW-DF2": -1.28, "RPBE": -0.43, "ωB97M-V on a cluster": -1.23}, {"member": "1, (*Si)₂SiBr₂, bond to *Si (a back bond)", "note": "Its own record lists a doubt. One of its states has partly filled levels, and so no true spin state. One of its site's halogens bridges two atoms. Its layer is crowded, and the value includes that strain or its relief.", "r²SCAN+rVV10": -2.16, "HSE06-D3(BJ)": -2.14, "rev-vdW-DF2": -2.04, "RPBE": -1.4, "ωB97M-V on a cluster": -2.25}], "agreement": {"margin": 0.03, "all methods but RPBE and ωB97M-V on a cluster": {"on_each_member's_sign": {"agree": 2, "disagree": 0}, "on_each_pair's_order": {"agree": 1, "disagree": 0}}, "all methods": {"on_each_member's_sign": {"agree": 2, "disagree": 0}, "on_each_pair's_order": {"agree": 1, "disagree": 0}}, "HSE06-D3(BJ) against r²SCAN+rVV10": {"on_each_member's_sign": {"agree": 2, "disagree": 0}, "on_each_pair's_order": {"agree": 1, "disagree": 0}, "mean_difference": 0.005, "mean_absolute_difference_as_percent_of_the_mean_size": 0.9, "mean_absolute_difference_in_changes_between_members_as_percent_of_their_mean_size": 3.3}, "rev-vdW-DF2 against r²SCAN+rVV10": {"on_each_member's_sign": {"agree": 2, "disagree": 0}, "on_each_pair's_order": {"agree": 1, "disagree": 0}, "mean_difference": 0.05, "mean_absolute_difference_as_percent_of_the_mean_size": 4.1, "mean_absolute_difference_in_changes_between_members_as_percent_of_their_mean_size": 15.6}, "RPBE against r²SCAN+rVV10": {"on_each_member's_sign": {"agree": 2, "disagree": 0}, "on_each_pair's_order": {"agree": 1, "disagree": 0}, "mean_difference": 0.795, "mean_absolute_difference_as_percent_of_the_mean_size": 46.5, "mean_absolute_difference_in_changes_between_members_as_percent_of_their_mean_size": 7.8}, "ωB97M-V on a cluster against r²SCAN+rVV10": {"on_each_member's_sign": {"agree": 2, "disagree": 0}, "on_each_pair's_order": {"agree": 1, "disagree": 0}, "mean_difference": -0.03, "mean_absolute_difference_as_percent_of_the_mean_size": 3.5, "mean_absolute_difference_in_changes_between_members_as_percent_of_their_mean_size": 13.3}}}]}